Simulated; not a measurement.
{"formula": "Eu2(HPO3)3", "space_group": "P-1", "property": "magnetic ordering temperature, exchange couplings and magnons", "method": {"name": "r²SCAN+U (U = 5.4 eV on Eu) linear response, with a classical Monte Carlo", "program": "The DFT code and UppASD 6.0.2", "known_error": "Our tests had too few crystals with such spins to give its error."}, "notes": ["These values belong to the calculated collinear order, which may well not be the real one, and another order would have others.", "The spins are turned slightly, with all the electrons free to relax, and the energy is mapped on E = −Σ J e·e over pairs of unit vectors, so a positive J favours parallel spins.", "The response is on a k-mesh of 48 points, with 352 empty bands and a smearing of 0.05 eV.", "The Curie–Weiss temperature is much rougher than an ordering temperature, and can have the wrong sign where couplings compete.", "With the same couplings, quantum spins S would have mean-field and Curie–Weiss temperatures (S + 1)/S times as large as these classical ones.", "The model leaves out the spins' dipolar energy, which matters where they order at a few kelvin.", "With a U the couplings and magnons may still be too strong. Classical spins order too low, which can hide that in the temperature.", "An element's sites are numbered as they come in the structure.", "The remaining notes are on the crystal's structure and ground state.", "r²SCAN puts Eu's filled 4f levels too high, which narrows the gap of a compound of divalent Eu or closes it, and its volume can be 5% too small. It also binds trivalent Eu too weakly, by about 0.6 eV for each Eu atom beyond its usual error, in our test against measurement.", "Beside the open 4f shell of trivalent Ce, Eu or Yb, the gap in r²SCAN usually opens at the 4f levels, and was 4 to 8 times too narrow in our tests on five oxides.", "r²SCAN can choose the wrong magnetic order, or give one to a crystal that really has none."], "caution": "Some of these results are doubtful; see the notes after them.", "structure": {"cell": {"a": 7.089, "b": 8.22, "c": 9.294, "alpha": 71.44, "beta": 69.19, "gamma": 64.7}, "sites": [["Eu", "2i", 0.1673, 0.2697, 0.4059], ["Eu", "2i", 0.2226, 0.7456, 0.8123], ["H", "2i", 0.2332, 0.2401, 0.7994], ["H", "2i", 0.4334, 0.126, 0.9941], ["H", "2i", 0.4604, 0.6635, 0.3455], ["P", "2i", 0.0545, 0.231, 0.7752], ["P", "2i", 0.33, 0.2934, 0.044], ["P", "2i", 0.3693, 0.7829, 0.4504], ["O", "2i", 0.0238, 0.5983, 0.3491], ["O", "2i", 0.1012, 0.3048, 0.1439], ["O", "2i", 0.139, 0.0657, 0.6959], ["O", "2i", 0.1063, 0.7842, 0.0672], ["O", "2i", 0.1657, 0.747, 0.5658], ["O", "2i", 0.3396, 0.4397, 0.8969], ["O", "2i", 0.3229, 0.9767, 0.3572], ["O", "2i", 0.4448, 0.2893, 0.1582], ["O", "2i", 0.4777, 0.2699, 0.4459]], "relaxed_in": "r²SCAN", "starting_structure": "a calculated one from the Materials Project"}, "values": {"curie_temperature_K": null}, "ground_state": {"method": "r²SCAN", "program": "dft", "energy_above_hull_meV_per_atom": 61, "magnetic_order": "ferromagnetic", "kind_of_order_is_decided_in_this_method": false}, "notes_on_the_results": {"notes": ["None of the figures below is given as a value, since its Eu has the moment of the trivalent ion, whose real orbital moment cancels its spin, so that the real crystal may lack the model's spins on Eu.", "In this calculation it is an insulator. Its spins are Eu1 6.00 and Eu2 6.00 μB, with what they induce around them.", "The chief couplings in meV, each with the first atom's number of such neighbours: Eu1–Eu2 +0.13 (1 at 4.03 Å), +0.04 (1 at 4.03 Å), +0.04 (1 at 4.71 Å), +0.01 (1 at 5.65 Å), −0.05 (1 at 7.19 Å); Eu1–Eu1 +0.05 (1 at 4.08 Å), −0.03 (2 at 7.09 Å); Eu2–Eu2 −0.03 (2 at 7.09 Å).", "All of one atom's couplings add up to: Eu1 +0.14, Eu2 +0.13 meV. The model fades them out between 7 and 14 Å, and each sum is of the faded ones, though the chief couplings are given whole.", "Cooled in UppASD, the model ends in a spiral with a period of about 15 Å, 0.04 meV per spin below this order. That gain is 37.5% of the cooled state's energy. In that state the Eu1–Eu2 pairs at 4.03 Å that are parallel in this order have a mean cosine of +0.09, and the Eu1–Eu2 pairs at 7.19 Å that are parallel in this order have a mean cosine of −0.79.", "In a classical Monte Carlo (UppASD) the cooled state orders at 0.28 K, against 0.86 K in mean field. That state isn't the collinear order that was calculated. Couplings from small turns may not hold so far from the calculated order, so they suggest only that turning some spins would lower it. The Curie–Weiss temperature is +0.54 K for these classical spins.", "In our tests this response put near neighbours' couplings up to about 4 meV too far in favour of the order that it started from. With couplings as weak as these, that can decide whether the order is stable, and raise its temperature and its magnons' energies and speeds.", "The remaining notes are on the crystal's structure and ground state.", "Its Eu has a moment of about 6 μB, which marks it as trivalent, or nearly so. The real trivalent ion has no moment in its ground state, since its orbital moment, which is left out here, cancels its spin. r²SCAN also puts its one empty majority-spin 4f level at or just above the Fermi level, which closes any real gap or makes it far too narrow.", "The magnetic order is undecided, since the lowest states are too close to rank with confidence."]}, "run_times": {"this_property": ["r²SCAN+U single point (34 atoms, 48 k-points, spin-polarised, light settings): 37 s on 16 vCPUs (Intel Xeon).", "r²SCAN+U single point with exchange couplings (34 atoms, 48 k-points, spin-polarised): 15 min on 32 vCPUs (Intel Xeon).", "UppASD, classical Heisenberg Monte Carlo temperature scan with the model's ground state (4 spins and 205 couplings per cell, supercells of some thousands of spins): 41 s on 16 vCPUs (AMD EPYC).", "Together these used 8.2 vCPU-hours."]}}